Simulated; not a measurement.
{"formula": "NaCaVF6", "space_group": "P4_2nm", "property": "a calculation that gave no result", "of": {"calculation": "a core-hole calculation", "settings": {"element": "F", "functional": "hse06"}}, "method": {"name": "a core-hole calculation in HSE06, for the crystal as relaxed in r²SCAN+U (U = 1 eV on V)", "program": "dft"}, "notes": ["The remaining notes are on the crystal's structure and ground state.", "In our tests on five chlorides and bromides, the gap in r²SCAN with a U was up to 1.5 eV too narrow. We have tested no fluoride, whose gap may be several eV too narrow.", "r²SCAN+U can choose the wrong magnetic order, or give one to a crystal that really has none."], "caution": "The crystal's structure or ground state is in some doubt; see the notes after the results.", "structure": {"cell": {"a": 4.98, "c": 10.007}, "sites": [["Na", "2a", 0, 0, 0], ["Ca", "2a", 0, 0, 0.3326], ["V", "2a", 0, 0, 0.6666], ["F", "4c", 0.1838, 0.1838, 0.5194], ["F", "4c", 0.1857, 0.1857, 0.8124], ["F", "4c", 0.2253, 0.2253, 0.1691]], "relaxed_in": "r²SCAN+U (U = 1 eV on V)", "starting_structure": "a calculated one from the Alexandria database"}, "ground_state": {"method": "r²SCAN+U", "program": "dft", "energy_above_hull_meV_per_atom": 21, "magnetic_order": "ferromagnetic", "kind_of_order_is_decided_in_this_method": false}, "notes_on_the_results": {"notes": ["The electrons did not reach self-consistency.", "The remaining notes are on the crystal's structure and ground state.", "The magnetic order is undecided, since the lowest states are too close to rank with confidence."]}, "run_times": {"this_calculation": ["HSE06 single point (18 atoms, 32 k-points, spin-polarised): 96 s on 16 vCPUs (AMD EPYC).", "PBEsol+U DFPT permittivity and Born charges with their ground state (18 atoms, 64 k-points, 64-point k-mesh for the field's response in a reduced basis, spin-polarised): 1.8 min on 16 vCPUs (AMD EPYC).", "pydefect, image-charge correction: 2 s on 4 vCPUs (Intel Xeon).", "HSE06 ΔSCF core-level binding energy from a ground state and a core-hole run, with its SCF unconverged (72 atoms, 8 k-points, spin-polarised): 20 min on 32 vCPUs (AMD EPYC).", "Together these used 12 vCPU-hours."]}}